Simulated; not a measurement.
{"fragment": "cyclo[C(CH(CH3)2)CHCH2C(CH3)CHCH]", "formula": "C10H15", "face": "Ru(10-11)", "about": "Part of a network of reactions for the thermal atomic layer deposition of Ru on itself. The slab was cut from the crystal at rev-vdW-DF2's lattice (a = 2.711, c = 4.276 Å), and is 6.5 Å thick, with its lowest 50% of atoms held. In rev-vdW-DF2 its surface energy is 10% above that of the lowest face that was tried, (0001). In rev-vdW-DF2's tests of this slab with Cl, CO and an adatom, a finer k-mesh than the energies' moved an energy of adsorption by up to 0.02 eV (1.0%), a wider cell (where the site was the same) by 0.008 eV (0.4%), and more held layers by 0.09 eV (4.8%), where the percentages are of those energies' mean size.", "method": "Plane-wave PAW DFT. rev-vdW-DF2 made the structures and vibrations, from starts that learned potentials proposed, and r²SCAN+rVV10, optB88-vdW and RPBE are single points on those structures. optB88-vdW is close kin to rev-vdW-DF2, so their agreement shows little, and RPBE has no dispersion, so it binds large fragments too weakly. A star marks what is adsorbed. Each fragment is alone in its cell on a clean face, where a film that grows is crowded and rough. Energies are electronic, with no zero-point energy unless they say so. The slab is Ru96, with its lowest 48 atoms held, in a cell of 1.59 nm² by 25 Å, with a dipole correction. Its k-mesh is 2×2 shifted for structures and 2×2 shifted for energies, which are extrapolated from a Gaussian smearing of 0.2 eV. Each energy had a search for lower electronic states. rev-vdW-DF2's also tested for a magnet, and the other methods have spin only where it found one. Free molecules and solids were relaxed in rev-vdW-DF2 too, in cells and meshes of their own, and each method has one cutoff for them and the slab. Atoms count as bonded within 1.22 times the sum of their covalent radii plus 0.1 Å, and hollows of different stacking aren't told apart. Wavenumbers are with the slab held still, so by the reduced mass the stretch of a bond to one of its atoms is too low, by up to about half where that atom is much the lighter.", "search": "The learned potential PET-MAD relaxed 112 starts, which were made by docking it at random sites. It then tried 96 changes to the lowest. Another learned potential relaxed 144 more starts. DFT relaxed 4 of the proposed structures.", "known_errors": ["Against 9 binding energies of H, O and small molecules on Ru, Rh and Ir, derived from measurements, the mean absolute error was 0.33 eV (29% of the mean size) in rev-vdW-DF2, 0.49 (43%) in r²SCAN+rVV10, 0.33 (29%) in optB88-vdW and 0.29 (25%) in RPBE. In rev-vdW-DF2, all of them were too strong. RPBE's error is mostly that of NH₃ and two alkanes, which it binds too weakly or not at all. In rev-vdW-DF2, 7 differences between them of over 0.2 eV (0.61 on average) were 25% off, and 100% had the right sign. So rev-vdW-DF2 missed our pass mark (0.2 eV and 25%, with differences under 50% off and 85% right in sign). Trends between faces are barely tested. No measured case had a halogen, a precursor or a large ligand, or was on Mo or a compound.", "A random 75 early fragments were searched again, about three times as hard and from another seed. In rev-vdW-DF2 that found a state over 0.1 eV lower (3% of a mean formation energy) in 6 of them, by at most 0.8 eV. The larger ones among them had had about 50 to 65 starts on PET-MAD, where later ones have 112."], "first_starts_that_became_something_else_on_PET-MAD": {"cyclo[C(CH(CH3)2)CCHC(CH3)CH2CH]* + H*": 7, "cyclo[C(CH(CH3)2)CHCC(CH3)CH2CH]* + H*": 6, "cyclo[C(CH(CH3)2)CCH2C(CH3)CHCH]* + H*": 2, "cyclo[C(CH3)CH2CH(CCH(CH3)2)CHCH]*": 1}, "formation_energy_eV": {"reaction": "10 CH4(g) → cyclo[C(CH(CH3)2)CHCH2C(CH3)CHCH]* + 12.5 H2(g)", "rev-vdW-DF2": 5.74, "r²SCAN+rVV10": 6.47, "optB88-vdW": 5.8, "RPBE": 9.65, "range": "3.91 eV, 57% of their mean size (0.73 eV without RPBE)", "signs": "agree"}, "in_rev-vdW-DF2": {"bonded": "C to 1 Ru (×5)", "bonds_to_the_slab_Å": {"C5–Ru(s)": [2.17], "C6–Ru(s)": [2.26], "C8–Ru(s)": [2.22], "C10–Ru(s)": [2.27], "C21–Ru(s)": [2.16]}, "own_bonds_Å": {"C1–C5": 1.51, "C5–C6": 1.43, "C6–C8": 1.46, "C8–C10": 1.43, "C10–C11": 1.53, "C11–C13": 1.52, "C11–C17": 1.54, "C10–C21": 1.49, "C5–C23": 1.51, "C21–C23": 1.53}, "bader_charge_e": -0.38, "bader_charges_e": {"C1": -0.0, "C5": -0.09, "C6": -0.12, "C8": -0.12, "C10": -0.1, "C11": 0.07, "C13": 0.01, "C17": 0.02, "C21": -0.14, "C23": 0.04}, "work_function_eV": {"clean": 5.2, "with_it": 4.33}, "d_band_centre_of_the_bonded_atoms_when_clean_eV": -1.37, "largest_move_of_a_slab_atom_Å": 0.14, "wavenumbers_cm-1": "41 72 93 108 120 175 188 211 245 251 257 296 318 329 371 403 418 433 495 508 562 633 649 727 785 804 826 855 893 912 931 939 961 983 990 1007 1066 1073 1086 1124 1148 1155 1225 1233 1254 1263 1302 1318 1326 1338 1354 1380 1384 1391 1412 1426 1431 1442 1448 1450 2651 2688 2722 2789 2842 2897 2935 2938 2953 2998 3002 3003 3019 3026 3058", "poses_and_their_eV_above_it_on_the_structures_mesh": [["C to 1 Ru (×5)", 0.0], ["C to 1 Ru (×5)", 0.07], ["C to 1 Ru (×4); C to 2 Ru", 0.19], ["C to 1 Ru (×3); C to 2 Ru (×2)", 0.2]], "structure_Å": "C1 0.00 0.00 2.71; H2 0.95 -0.54 2.61; H3 0.09 0.99 2.18; H4 -0.14 0.28 3.77; C5 -1.17 -0.81 2.20; C6 -1.04 -2.23 2.10; H7 -0.06 -2.68 2.29; C8 -2.19 -3.11 2.20; H9 -2.02 -4.11 2.62; C10 -3.52 -2.58 2.14; C11 -4.69 -3.28 2.81; H12 -5.60 -3.08 2.18; C13 -4.55 -4.79 2.96; H14 -5.51 -5.26 3.20; H15 -3.82 -5.06 3.75; H16 -4.13 -5.29 2.04; C17 -4.96 -2.67 4.20; H18 -4.08 -2.81 4.85; H19 -5.82 -3.16 4.67; H20 -5.18 -1.59 4.13; C21 -3.65 -1.11 1.90; H22 -4.65 -0.75 2.20; C23 -2.55 -0.28 2.54; H24 -2.66 -0.29 3.65; H25 -2.63 0.78 2.24; Ru(s) -1.07 -1.23 0.07; Ru(s) -2.90 -3.38 0.10; Ru(s) -3.75 -0.86 -0.24"}, "run_times": ["a search for a fragment's poses with the learned potential PET-MAD (121 atoms): 838 s on 16 vCPUs (Intel Xeon).", "relaxations with a learned potential, and not DFT (121 atoms): 27 s on one shared H100.", "rev-vdW-DF2 relaxation of a slab, 5 runs (96 to 121 atoms): 107 to 812 s each on 16 vCPUs (AMD EPYC, Intel Xeon).", "rev-vdW-DF2 single point on a slab, with a search for lower electronic states, 3 runs (96 to 121 atoms): 45 to 960 s each on 16 vCPUs (AMD EPYC, Intel Xeon).", "r²SCAN+rVV10 single point on a slab, with a search for lower electronic states, 2 runs (96 to 121 atoms): 331 to 422 s each on 16 vCPUs (AMD EPYC, Intel Xeon).", "optB88-vdW single point on a slab, with a search for lower electronic states, 2 runs (96 to 121 atoms): 58 to 149 s each on 16 vCPUs (AMD EPYC, Intel Xeon).", "RPBE single point on a slab, with a search for lower electronic states, 2 runs (96 to 121 atoms): 39 to 99 s each on 16 vCPUs (AMD EPYC).", "rev-vdW-DF2 force constants of an adsorbate by finite differences in the DFT code, 5 runs (121 atoms): 1,084 to 3,079 s each on 16 vCPUs (AMD EPYC, Intel Xeon)."]}